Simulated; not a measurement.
{"formula": "Cu2InGaSe4", "space_group": "I-4", "property": "second-order optical susceptibility", "method": {"name": "r²SCAN perturbation theory to third order, for the electrons at low frequency with the ions held", "program": "The DFT code, with our own scripts for the figures over directions", "known_error": "The error of these figures isn't known, since our tests against measurement counted no such run."}, "notes": ["The response has local fields but no excitons, and keeps r²SCAN's own gap, which is about 0.3 eV on its k-mesh, though a mesh can miss the band edges.", "Copper's filled 3d levels lie too high in r²SCAN, which often makes the gap far too narrow, so the electrons' response may be several times too large.", "The remaining notes are on the crystal's structure and ground state.", "r²SCAN puts Cu's and Ag's filled d levels too high, so such a compound's gap is typically 0.6 to 1.1 eV too narrow, and can close."], "caution": "Some of these results are doubtful; see the notes after them.", "values": {"powder_d_pm_per_V": null, "largest_d_with_pump_and_harmonic_polarised_alike_pm_per_V": null}, "structure": {"cell": {"a": 5.702, "c": 11.402}, "sites": [["Cu", "2a", 0, 0, 0], ["Cu", "2c", 0, 0.5, 0.25], ["In", "2b", 0, 0, 0.5], ["Ga", "2d", 0, 0.5, 0.75], ["Se", "8g", 0.2337, 0.2356, 0.1309]], "relaxed_in": "r²SCAN", "starting_structure": "a calculated one from the Materials Project"}, "ground_state": {"method": "r²SCAN", "program": "dft", "energy_above_hull_meV_per_atom": 4, "magnetic_order": "none"}, "notes_on_the_results": {"notes": ["This run failed a check, so its figures are only in these notes, as calculated, and aren't given as values. In r²SCAN the least direct gap is only 0.31 eV, under our limit of 0.7 eV, below which a response of third order depends strongly on the gap, and may not be converged.", "d = χ⁽²⁾/2 in pm/V, with x, y and z along a, b and c: d₁₄ = +84.1, d₃₁ = −52.2, and symmetry gives the rest.", "Kurtz and Perry's root mean square over orientations, as for a powder, is 83.6 pm/V. With the pump and its harmonic polarised alike, d reaches 114 pm/V, at θ = 55° from z and φ = −29° from x.", "The electrons' refractive index at low frequency is 3.259 for light polarised across c and 3.243 along it. Miller's ratio, the powder's d over the cube of the mean susceptibility of 9.59, is 0.095 pm/V. The run bounds its own numerical error at 0.13 pm/V in an entry of d."]}, "run_times": {"this_property": ["r²SCAN DFPT Raman tensors and χ⁽²⁾ with their ground state (8 atoms, 4×4×4 k-mesh, 8×8×8 k-mesh for the density and further k-points of its own for the field's response): 7.1 min on 16 vCPUs (AMD EPYC)."]}}